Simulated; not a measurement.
{"reaction": "Fe(CO)4(PH3) → Fe(CO)4 + PH3", "what": "Loss of PH3 from tetracarbonyl(phosphine)iron as a neutral molecule, in the gas", "ligands": {"CO": "carbonyl", "PH3": "phosphine"}, "about": "Each species is calculated as one uncharged molecule in vacuum, in its lowest form found, whatever its form in a real solid, liquid or vapour. Molecules are chosen to fill series, and some have never been made.", "series": ["Loss of L from Fe(CO)4L as a neutral molecule, in the gas"], "method": {"program": "The DFT code, in Gaussian basis sets, with all electrons and scalar relativity (X2C).", "structures": "Shapes, conformers and spins were searched with the learned potential OrbMol-v2. The lowest few of each spin were then relaxed in PBE0-D3(BJ), which also gave the harmonic vibrations. That used x2c-TZVPPall on C and H, and the energies' basis on other atoms.", "energies": "Single points on those structures, each with a search for lower electronic states, in x2c-TZVPPall (quadruple zeta from K on) with added diffuse functions, and with no counterpoise correction. Open shells are unrestricted, and so is a singlet where that lowers it. Each species has the spin that is lowest in ωB97M-V, which is the main method. ωB97M(2) is a double hybrid. Its second-order term can fail badly for a partly filled d shell, above all in the first row.", "CCSD(T)": "On restricted Hartree–Fock orbitals, in x2c-TZVPPall, plus MP2's change on going to x2c-QZVPPall with added diffuse functions. Hf to Hg instead have cc-pwCVTZ-PP and cc-pwCVQZ-PP, with core potentials. The valence is correlated, with any shells just under it, and the rest is frozen. It isn't extrapolated to a complete basis.", "thermal_terms": "An ideal gas at 1 bar, of rigid rotors with PBE0-D3(BJ)'s unscaled harmonic vibrations. The entropy of modes under about 100 cm⁻¹ is damped by Grimme's formula. Only one conformer counts, so entropies and free energies of floppy molecules are rough. All the methods share these terms, and the spin–orbit shift.", "charges_and_bond_orders": "Intrinsic charges and spin populations come from the DFT code's own form of intrinsic atomic orbitals, and bond orders are Wiberg–Mayer indices in similar orbitals.", "spin_orbit_coupling": "Only degenerate radicals' first-order lowering is counted, from their PBE0 orbitals, or for a free atom from the DFT code's built-in PBE atom."}, "check_against_measurements": "On 25 measured binding enthalpies of neutral ligands (mostly CO on transition metals, and amines and ethers on group 13), ωB97M-V is off by a mean of 13 kJ/mol (12%), and misses the marks that were set beforehand. Its changes between like molecules are 52% off, and 23 of the 27 clear ones have the right sign. The other methods' mean errors are PBE0-D3(BJ) 14% (a miss), r²SCAN-D4 17% (a miss), ωB97M(2) 27% (a miss), CCSD(T) 9.9% on 18. CCSD(T)'s leaves out 2 cases with a free Cu atom or opposed spins, withheld by a rule made after this check showed that such values can be far off.", "check_of_the_search": "Of 139 random reactions that were searched again, with 2.5 times the effort and other random starts, 0 of 263 species and 2 of 32 saddles came out over 4 kJ/mol lower. The largest fall in a barrier was 41 kJ/mol (13%). The reaction enthalpies moved by a mean of 0.1 kJ/mol (0.04%). That leaves out 1 whose repeat hadn't ended.", "doubts": ["Some of these results are doubtful; see the notes after them."], "products_less_reactants": {"enthalpy_at_298_K_kJ_per_mol": {"ωB97M-V": 115.6, "PBE0-D3(BJ)": 131.8, "r²SCAN-D4": 149.2, "ωB97M(2)": 243.9, "CCSD(T)": 168.4}, "agreement": "The 5 values agree on its sign. They span 128 kJ/mol, or 111% of ωB97M-V's.", "its_parts_kJ_per_mol": {"ωB97M-V electronic energy": 128.9, "spin–orbit shift": 0.0, "PBE0-D3(BJ) zero-point energy": -17.7, "heating to 298 K": 4.4}, "PBE0-D3(BJ)_entropy_at_298_K_J_per_mol_K": 179, "ωB97M-V_Gibbs_energy_at_1_bar_kJ_per_mol": {"298 K": 62, "500 K": 25, "700 K": -12}, "D3(BJ)_dispersion's_part_of_PBE0's_value_kJ_per_mol": 16.8}, "the_broken_bond_in_PBE0-D3(BJ)": {"ligand": "PH3", "distances_Å": {"Fe–P": 2.198}, "bond_order": 0.51, "relaxed_force_constant_N_per_m": 175, "ligand's_intrinsic_charge_e": 0.28, "ligand's_Bader_charge_e": 0.22, "electronic_energy_to_part_the_unrelaxed_fragments_kJ_per_mol": 228, "their_relaxation_afterwards_kJ_per_mol": {"the rest": -79, "the ligand": -5}}, "ceilings_on_the_rate": {"method": "A rough ceiling, as no path was searched: the equilibrium constant, times the rate at which the two products would rejoin if every collision of hard spheres 5 Å across did so, and at most kT/h. A barrier to rejoining, a change of spin or the need to line up makes the real rate lower, perhaps by powers of ten. It's the forward rate alone, in the high-pressure limit, so a small molecule at a reactor's pressure can be far slower, and a surface far faster. The rates aren't checked against measurements, and an error of 10 kJ/mol changes one 8-fold at 300 °C. The methods share their entropies, whose error can be tenfold too, and isn't in the spread.", "200 °C": {"log10_of_the_rate_per_s": {"ωB97M-V": 6.5, "PBE0-D3(BJ)": 4.8, "r²SCAN-D4": 2.8, "ωB97M(2)": -7.6, "CCSD(T)": 0.7}, "spread_across_methods_in_powers_of_ten": 14.2, "in_ωB97M-V": {"set_by": "the products' parting", "ΔH_kJ_per_mol": 115, "log10_of_the_prefactor_of_exp(−ΔH/RT)_per_s": 19.3}}, "300 °C": {"log10_of_the_rate_per_s": {"ωB97M-V": 8.8, "PBE0-D3(BJ)": 7.3, "r²SCAN-D4": 5.7, "ωB97M(2)": -2.9, "CCSD(T)": 3.9}, "spread_across_methods_in_powers_of_ten": 11.7, "in_ωB97M-V": {"set_by": "the products' parting", "ΔH_kJ_per_mol": 114, "log10_of_the_prefactor_of_exp(−ΔH/RT)_per_s": 19.2}}, "400 °C": {"log10_of_the_rate_per_s": {"ωB97M-V": 10.3, "PBE0-D3(BJ)": 9.0, "r²SCAN-D4": 7.7, "ωB97M(2)": 0.3, "CCSD(T)": 6.2}, "spread_across_methods_in_powers_of_ten": 10.0, "in_ωB97M-V": {"set_by": "the products' parting", "ΔH_kJ_per_mol": 113, "log10_of_the_prefactor_of_exp(−ΔH/RT)_per_s": 19.1}}}, "species": [{"species": "Fe(CO)4(PH3)", "name": "tetracarbonyl(phosphine)iron", "formula": "C4H3FeO4P", "spin": "singlet", "spins_tried": ["singlet", "triplet"], "starts_relaxed": {"by the learned potential": 21, "by DFT, until clearly higher": 5}, "in_PBE0-D3(BJ)": {"bonds_to_the_centre": [{"ligand": "CO", "count": 4, "distances_Å": {"Fe–C": 1.775}, "bond_order": 0.8, "relaxed_force_constant_N_per_m": 308, "ligand's_intrinsic_charge_e": -0.21}, {"ligand": "PH3", "count": 1, "distances_Å": {"Fe–P": 2.198}, "bond_order": 0.51, "relaxed_force_constant_N_per_m": 175, "ligand's_intrinsic_charge_e": 0.28}], "angles_degrees": {"C–Fe–C": [91, 120], "C–Fe–P": [89, 180]}, "centre's_charge_e": {"intrinsic": 0.44, "Bader": 0.61}, "dipole_moment_D": 3.53, "highest_filled_level_eV": -6.8, "orbital_gap_eV": 5.62, "zero_point_energy_kJ_per_mol": 166.0, "entropy_at_298_K_J_per_mol_K": 445, "strongest_harmonic_infrared_bands_[cm⁻¹,km/mol]": [[683, 256], [1060, 152], [2072, 2693], [2104, 412], [2166, 422]], "atoms_Å": "Fe 0.000 0.000 0.000; C -1.003 -1.206 0.830; O -1.648 -1.978 1.374; C -0.763 1.382 -0.810; O -1.256 2.276 -1.324; C -0.049 -0.943 -1.495; O -0.081 -1.550 -2.457; C 1.769 -0.127 0.058; O 2.909 -0.202 0.103; P 0.061 1.172 1.858; H -0.474 0.618 3.039; H -0.594 2.420 1.907; H 1.308 1.580 2.374"}}, {"species": "Fe(CO)4", "name": "tetracarbonyliron", "formula": "C4FeO4", "spin": "triplet", "⟨S²⟩_in_ωB97M-V": 2.028, "spins_tried": ["singlet", "triplet"], "electronic_energies_of_other_low_spins_over_this_one_kJ_per_mol": {"singlet": {"ωB97M-V": 43.4, "PBE0-D3(BJ)": 39.7, "r²SCAN-D4": 29.1, "ωB97M(2)": -34.8}}, "starts_relaxed": {"by the learned potential": 34, "by DFT, until clearly higher": 4}, "in_PBE0-D3(BJ)": {"bonds_to_the_centre": [{"ligand": "CO", "count": 2, "distances_Å": {"Fe–C": 1.818}, "bond_order": 0.77, "relaxed_force_constant_N_per_m": 229, "ligand's_intrinsic_charge_e": -0.17}, {"ligand": "CO", "count": 2, "distances_Å": {"Fe–C": 1.844}, "bond_order": 0.74, "relaxed_force_constant_N_per_m": 212, "ligand's_intrinsic_charge_e": -0.13}], "angles_degrees": {"C–Fe–C": [97, 99, 151]}, "centre's_charge_e": {"intrinsic": 0.59, "Bader": 0.76}, "centre's_intrinsic_spin_population": 1.63, "dipole_moment_D": 1.11, "highest_filled_level_eV": -6.86, "orbital_gap_eV": 3.75, "zero_point_energy_kJ_per_mol": 85.5, "entropy_at_298_K_J_per_mol_K": 413, "strongest_harmonic_infrared_bands_[cm⁻¹,km/mol]": [[439, 44], [526, 64], [559, 83], [2094, 1078], [2106, 2734]], "atoms_Å": "Fe 0.000 0.000 0.000; C 0.174 -1.719 -0.566; O 0.274 -2.796 -0.920; C -1.809 0.006 0.181; O -2.941 0.002 0.293; C 0.143 0.866 -1.621; O 0.186 1.359 -2.643; C 0.480 -0.215 1.768; O 0.734 -0.396 2.859"}}, {"species": "PH3", "name": "phosphine", "formula": "H3P", "smiles": "P", "spin": "singlet"}], "notes_on_the_results": {"doubts": ["ωB97M-V's reaction energy is 53 kJ/mol below CCSD(T)'s 182 (both electronic), so the main value is unsure.", "The reaction energy by ωB97M(2) lies 95 kJ/mol outside the range of ωB97M-V, PBE0-D3(BJ) and r²SCAN-D4. Either side may be wrong, as where one determinant describes a species badly.", "The methods disagree on the spin of Fe(CO)4: the singlet is lower in ωB97M(2). Every value is for the triplet.", "The DFT code warned of Fe(CO)4(PH3) in CCSD(T) (failed full ci check), so that method's value is less sure.", "CCSD(T) is unsure for Fe(CO)4, whose T1 diagnostic is 0.046."]}, "run_times": ["search over shapes, conformers and spins, with the learned potential OrbMol-v2, 3 runs (4 to 13 atoms): 8 to 100 s each on 4 vCPUs (AMD EPYC).", "PBE0-D3(BJ) relaxations and vibrations, in the DFT code (13 atoms): 1,468 s on 8 vCPUs (AMD EPYC).", "single points in four functionals, with PBE0's charges and bond orders, in the DFT code (13 atoms): 172 s on 8 vCPUs (AMD EPYC).", "PBE0-D3(BJ) relaxations and vibrations, in the DFT code, 2 runs (4 to 9 atoms): 8 to 2,330 s each on 4 vCPUs (AMD EPYC).", "single points in four functionals, with PBE0's charges and bond orders, in the DFT code, 3 runs (4 to 9 atoms): 8 to 347 s each on 4 vCPUs (AMD EPYC).", "CCSD(T) in a triple-zeta basis, and MP2 in a quadruple-zeta one, in the DFT code, 2 runs (9 to 13 atoms): 494 to 1,869 s each on 16 vCPUs (AMD EPYC).", "CCSD(T) in a triple-zeta basis, and MP2 in a quadruple-zeta one, in the DFT code (4 atoms): 4 s on 4 vCPUs (AMD EPYC).", "PBE0-D3(BJ) single points of the two unrelaxed fragments, in the DFT code (9 atoms): 34 s on 4 vCPUs (AMD EPYC)."]}